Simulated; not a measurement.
{"formula": "Ca2MgAs2", "space_group": "Cmc2_1", "property": "electric field gradients and quadrupole couplings", "method": {"name": "r²SCAN+rVV10", "program": "dft", "known_error": "In our tests on 74 crystals, 83 quadrupole couplings of various elements lay typically 10% from the measured ones, and within 25% four times in five, though small ones can be far off."}, "notes": ["The gradients are for atoms at rest. Vzz is the tensor's principal value of largest size. A coupling is the size of eQVzz/h, for the isotope's tabulated quadrupole moment Q (Stone, IAEA, INDC(NDS)-0833, 2021). A site's number counts its element's sites in the structure's order.", "The remaining notes are on the crystal's structure and ground state.", "The gap in r²SCAN+rVV10 is typically 20 to 30% too narrow, by our tests."], "caution": "Some of these results are doubtful; see the notes after them.", "structure": {"cell": {"a": 4.284, "b": 16.198, "c": 7.205}, "sites": [["Ca", "4a", 0, 0.0345, 0], ["Ca", "4a", 0, 0.2013, 0.3364], ["Mg", "4a", 0, 0.4022, 0.157], ["As", "4a", 0, 0.1767, 0.7513], ["As", "4a", 0, 0.4383, 0.7918]], "relaxed_in": "r²SCAN+rVV10", "starting_structure": "a calculated one, made by putting other elements into a structure from the Materials Project or the Crystallography Open Database and relaxing it with the learned potential PET-OMat"}, "values": {"sites": {"Ca1": {"Vzz_1e21_V_per_m2": 1.64, "asymmetry": 0.22, "isotope": "43Ca", "quadrupole_coupling_size_MHz": 1.61, "highest_NQR_line_MHz": 0.344}, "Ca2": {"Vzz_1e21_V_per_m2": 2.13, "asymmetry": 0.23, "isotope": "43Ca", "quadrupole_coupling_size_MHz": 2.1, "highest_NQR_line_MHz": 0.447}, "Mg": {"Vzz_1e21_V_per_m2": 0.92, "asymmetry": 0.77, "isotope": "25Mg", "quadrupole_coupling_size_MHz": 4.45, "highest_NQR_line_MHz": 1.22}, "As1": {"Vzz_1e21_V_per_m2": 3.96, "asymmetry": 0.96, "Vzz_axis": "at 58° to its shortest bond (to Mg)", "isotope": "75As", "quadrupole_coupling_size_MHz": 29.8, "highest_NQR_line_MHz": 17.0}, "As2": {"Vzz_1e21_V_per_m2": 4.77, "asymmetry": 0.39, "Vzz_axis": "towards a neighbouring Mg", "isotope": "75As", "quadrupole_coupling_size_MHz": 35.9, "highest_NQR_line_MHz": 18.4}}}, "ground_state": {"method": "r²SCAN+rVV10", "program": "dft", "energy_above_hull_meV_per_atom": 0, "magnetic_order": "none"}, "notes_on_the_results": {"notes": ["By Löwdin's projections, As1's p orbital along the axis of Vzz holds 1.50 electrons, and the two across it 1.54 each on average; As2's p orbital along the axis of Vzz holds 1.49 electrons, and the two across it 1.50 each on average. These counts move charge from anions to cations, so they compare only between sites with like neighbours, and to about 0.03 electron. In our tests an imbalance of under 0.2 electron followed the gradient poorly.", "Where the asymmetry is near 1, Vzz's sign and axis say little."]}, "run_times": {"this_property": ["r²SCAN+rVV10 single point with electric field gradients (10 atoms, 162 k-points): 24 s on 4 vCPUs (AMD EPYC).", "r²SCAN+rVV10 single point (10 atoms, 162 k-points): 35 s on 4 vCPUs (AMD EPYC).", "Together these used 3.9 vCPU-minutes."]}}